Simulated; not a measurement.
{"formula": "SrCaGe2N4", "space_group": "I-4", "property": "Bader charges", "method": {"name": "r²SCAN, with Bader's analysis of the density", "program": "our DFT code", "known_error": "In our tests on over 100 crystals, our DFT code's and VASP's mean charges of an element differed by 0.01 e in the median, and by about 0.3 e at most, in perchlorates, where our DFT code's match a calculation with all the electrons."}, "notes": ["A Bader charge is not an oxidation state: in a salt it's usually smaller, and in an alloy it also counts how the atoms share the space.", "Our own script averages the atoms' charges, and gives any maximum of the density on a bond between two like atoms of a non-metal or metalloid to those atoms.", "The remaining notes are on the crystal's structure and ground state.", "The gap in r²SCAN is typically 20 to 30% too narrow, by our tests."], "structure": {"cell": {"a": 5.532, "c": 7.189}, "sites": [["Sr", "2a", 0, 0, 0], ["Ca", "2c", 0, 0.5, 0.25], ["Ge", "2b", 0, 0, 0.5], ["Ge", "2d", 0, 0.5, 0.75], ["N", "8g", 0.1602, 0.2419, 0.6326]], "relaxed_in": "r²SCAN", "starting_structure": "a calculated one from the Open Quantum Materials Database"}, "values": {"mean_charges_e": {"Sr": 1.49, "Ca": 1.51, "Ge": 1.99, "N": -1.74}, "mean_basin_volumes_Å3": {"Sr": 16.3, "Ca": 12.8, "Ge": 9.2, "N": 15.6}}, "ground_state": {"method": "r²SCAN", "program": "our DFT code", "energy_above_hull_meV_per_atom": 27, "magnetic_order": "none"}, "run_times": {"this_property": ["Our DFT code, r²SCAN single point with Bader charges (8 atoms, 7×7×7 k-mesh): 14 s on 4 vCPUs (AMD EPYC)."]}}